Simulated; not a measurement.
{"formula": "Mg4Rh7Ge6", "space_group": "Im-3m", "property": "relaxed structure and formation energy", "method": {"name": "r²SCAN", "program": "dft", "known_error": "On alloys and other crystals with few anions or none in our tests, it missed measured formation enthalpies by 0.05 eV per atom and volumes by 1.5% on average. Its competing phases and elements may have used any of our builds. Put on one zero, their energies agreed within 0.13 meV per atom in nine of ten, but about one magnetic run in fifty ended in another state."}, "notes": ["A learned potential took the relaxation's first steps, and DFT finished it. No distortion of lower symmetry was looked for, except any that an order of spins or orbitals brings, so the crystal may be unstable against one.", "The hull is built from a list of measured and predicted phases of these elements, in the same method. Most of those were relaxed by a learned potential and then loosely by DFT, which in a few left the potential's cell as it was.", "In our tests the cohesive energies of 22 transition metals missed by 0.4 eV per atom on average, and a compound carries its elements' errors in proportion.", "The states at the Fermi level are averaged over about 0.1 eV.", "A label such as Rh1 counts that element's sites, in the structure's order.", "The formation energy is relative to hcp Mg, fcc Rh and diamond Ge.", "Our list of phases has no other structure of this formula, so none was compared."], "values": {"formation_energy_eV_per_atom": -0.587, "energy_above_hull_meV_per_atom": 15, "cohesive_energy_eV_per_atom": 4.6, "band_gap_eV": 0.0, "states_at_fermi_level_per_eV_per_atom": 0.42, "unenhanced_sommerfeld_coefficient_mJ_per_K2_per_mol_of_atoms": 0.98, "density_g_per_cm3": 7.91, "volume_Å3_per_atom": 15.47, "magnetic_order": "none", "dimensions_of_bonding": 3, "is_polar": false, "nearest_neighbours_Å": {"Rh–Ge": 2.52, "Mg–Rh": 2.85}, "neighbours": {"Mg": "6 Rh at 2.85 Å and 6 Ge at 2.90 Å [distorted cuboctahedron]", "Rh1": "6 Ge at 2.53 Å [octahedron]", "Rh2": "4 Ge at 2.52 Å, 4 Rh at 2.85 Å and 4 Mg at 2.85 Å", "Ge": "5 Rh (4 at 2.52 and 1 at 2.53 Å) and 4 Mg at 2.90 Å"}, "shortest_distances_of_other_pairs_Å": {"Ge–Ge": 3.01}, "lowest_mixture_of_other_formulas": [{"formula": "MgRhGe", "space_group": "Pnma", "share_of_atoms": 0.529, "formation_energy_eV_per_atom": -0.605, "structure_is_from": "Alexandria"}, {"formula": "RhGe", "space_group": "Pnma", "share_of_atoms": 0.235, "formation_energy_eV_per_atom": -0.558, "structure_is_from": "the Materials Project"}, {"formula": "MgRh2Ge", "space_group": "Fm-3m", "share_of_atoms": 0.235, "formation_energy_eV_per_atom": -0.639, "structure_is_from": "the Materials Project"}], "energy_above_that_mixture_meV_per_atom": 15}, "structure": {"cell": {"a": 8.073}, "sites": [["Mg", "8c", 0.25, 0.25, 0.25], ["Rh", "2a", 0, 0, 0], ["Rh", "12d", 0.25, 0, 0.5], ["Ge", "12e", 0.3135, 0, 0]], "relaxed_in": "r²SCAN", "before_relaxation": {"source": "a calculated one from the Alexandria database", "space_group": "Im-3m", "cell": {"a": 8.14}, "sites": [["Mg", "8c", 0.25, 0.25, 0.25], ["Rh", "2a", 0, 0, 0], ["Rh", "12d", 0.25, 0, 0.5], ["Ge", "12e", 0.3121, 0, 0]]}}, "notes_on_the_results": {"notes": ["The relaxed crystal is itself among the listed phases, one from Alexandria.", "No lower state came from starting with parallel or opposed spins."]}, "run_times": {"relaxation_and_ground_state": ["The learned potential PET-MAD, first guess at the structure, which DFT may not use (17 atoms): 17 s on 4 vCPUs (AMD EPYC).", "r²SCAN single point, 9 runs (17 atoms): from 8 s (5×5×5 k-mesh, light settings) to 31 s (5×5×5 k-mesh, spin-polarised, light settings) on 4 vCPUs (AMD EPYC), summing to 2.2 min.", "r²SCAN single point, 3 runs (34 atoms, 54 k-points, spin-polarised, light settings): 12 to 18 s each on 16 vCPUs (AMD EPYC), summing to 43 s.", "r²SCAN relaxation (17 atoms, 6×6×6 k-mesh, 4 steps): 8 s on 16 vCPUs (AMD EPYC).", "r²SCAN single point with band energies (17 atoms, 6×6×6 k-mesh, bands at 50 k-points): 10 s on 16 vCPUs (AMD EPYC).", "Together these used 26 vCPU-minutes."]}}